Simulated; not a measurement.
{"formula": "CoRh5Ir2", "space_group": "I4/mmm", "property": "orbital make-up of the electronic states", "method": {"name": "r²SCAN, with Löwdin's projections of the states", "program": "our DFT code", "known_error": "In our tests on 61 crystals, our DFT code and VASP agreed within 0.05 eV on a centre and 1 point on a share nine times in ten, but another choice of orbitals often changes a share by 10 to 60% of itself, and typically moves a centre by 0.1 eV, or by 0.3 for an early metal's d and 0.7 for a metal's p."}, "notes": ["Our DFT code projects the states on free atoms' orbitals, made orthogonal by Löwdin's method, and our own script averages over energy, so counts and shares are approximate.", "A shell's centre is the mean energy of the middle 80% of its filled states, over all its element's atoms, and its marks are the means around their 10% and 90% points. Its count includes its share of the bonds, so a formally empty shell has one too.", "Energies are from the Fermi level, and states are counted down to −12 eV. A shell may have gaps between its marks, so its centre is a mean and needn't be a level. Weight in a distant band can pull a mark far out, and the centre too.", "Densities of states are of both spins, and are converged to about 5%, except beside narrow peaks and in dips. Those at the Fermi level are averaged over about 0.1 eV, so beside a steep edge they take in its tail.", "The rest of the states lies in shells that aren't named, such as most elements' outer s, or in no orbital, as between the atoms. Most metals' empty p shells aren't projected on, so their neighbours' counts and shares take in part of that weight.", "These states are calculated without spin–orbit coupling, which would split Ir 5d.", "The remaining notes are on the crystal's structure and ground state.", "r²SCAN puts the magnetic metals Cr, Fe and Co too low in energy beside many of their compounds, so one that has been made can seem unstable, most of all where that element is among its competing phases.", "r²SCAN can give a metal moments that are too large, or that the real one lacks, and can choose the wrong order."], "structure": {"cell": {"a": 3.797, "c": 15.084}, "sites": [["Co", "2a", 0, 0, 0], ["Rh", "2b", 0, 0, 0.5], ["Rh", "8g", 0, 0.5, 0.1238], ["Ir", "4e", 0, 0, 0.2493]], "relaxed_in": "r²SCAN", "starting_structure": "a calculated one from the Alexandria database"}, "values": {"filled_shells": {"Co 3d": {"electrons_per_atom": 7.6, "centre_eV": -2.78, "lower_mark_eV": -4.9, "upper_mark_eV": -0.6}, "Rh 4d": {"electrons_per_atom": 8.2, "centre_eV": -3.13, "lower_mark_eV": -5.7, "upper_mark_eV": -0.7}, "Ir 5d": {"electrons_per_atom": 7.8, "centre_eV": -3.8, "lower_mark_eV": -6.4, "upper_mark_eV": -0.8}}, "states_at_the_fermi_level_per_eV_per_atom": 1.01, "mean_states_per_eV_per_atom_in_ranges_from_the_fermi_level": {"−1.5 to 0 eV": 1.25, "−0.3 to 0 eV": 1.09, "0 to 0.3 eV": 1.03, "0 to 1.5 eV": 1.08}, "shares_at_the_fermi_level_percent": {"Rh 4d": 56, "Ir 5d": 24, "Co 3d": 14, "the rest": 6}, "states_at_the_fermi_level_per_eV_per_atom_of_its_element": {"Co 3d": 1.11, "Rh 4d": 0.91, "Ir 5d": 0.97}}, "ground_state": {"method": "r²SCAN", "program": "our DFT code", "energy_above_hull_meV_per_atom": 38, "magnetic_order": "antiferromagnetic"}, "notes_on_the_results": {"notes": ["Within 1.5 eV of the Fermi level the density of states, per eV and atom and averaged over about 0.1 eV, is highest (1.57) at +0.65 eV. Within 1.5 eV of the Fermi level it is lowest (0.33) at the upper end of that range."]}, "run_times": {"this_property": ["Our DFT code, r²SCAN single point with density of states (16 atoms, 500 k-points, 2,916-point k-mesh for the density of states, spin-polarised): 3.1 min on 16 vCPUs (AMD EPYC)."]}}